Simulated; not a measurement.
{"formula": "CaRhAl11", "space_group": "C2/m", "property": "electric field gradients and quadrupole couplings", "method": {"name": "r²SCAN", "program": "dft", "known_error": "In our tests on 74 crystals, 83 quadrupole couplings of various elements lay typically 10% from the measured ones, and within 25% four times in five, though small ones can be far off."}, "notes": ["The gradients are for atoms at rest. Vzz is the tensor's principal value of largest size. A coupling is the size of eQVzz/h, for the isotope's tabulated quadrupole moment Q (Stone, IAEA, INDC(NDS)-0833, 2021). A site's number counts its element's sites in the structure's order."], "caution": "Some of these results are doubtful; see the notes after them.", "structure": {"cell": {"a": 5.189, "b": 12.719, "c": 7.109, "beta": 110.53}, "sites": [["Ca", "2a", 0, 0, 0], ["Rh", "2d", 0, 0.5, 0.5], ["Al", "2c", 0, 0, 0.5], ["Al", "4e", 0.25, 0.25, 0], ["Al", "8j", 0.1077, 0.3907, 0.227], ["Al", "8j", 0.1808, 0.1748, 0.3582]], "relaxed_in": "r²SCAN", "starting_structure": "a calculated one from the Alexandria database"}, "values": {"sites": {"Ca": {"Vzz_1e21_V_per_m2": -0.58, "asymmetry": 0.09, "isotope": "43Ca", "quadrupole_coupling_size_MHz": 0.574, "highest_NQR_line_MHz": 0.123}, "Rh": {"Vzz_1e21_V_per_m2": null}, "Al1": {"Vzz_1e21_V_per_m2": -1.86, "asymmetry": 0.68, "Vzz_axis": "towards a neighbouring Rh", "isotope": "27Al", "quadrupole_coupling_size_MHz": 6.58, "highest_NQR_line_MHz": 1.84}, "Al2": {"Vzz_1e21_V_per_m2": 1.0, "asymmetry": 0.39, "Vzz_axis": "at 83° to its shortest bond (to Al)", "isotope": "27Al", "quadrupole_coupling_size_MHz": 3.54, "highest_NQR_line_MHz": 1.03}, "Al3": {"Vzz_1e21_V_per_m2": 1.89, "asymmetry": 0.56, "Vzz_axis": "at 84° to its shortest bond (to Rh)", "isotope": "27Al", "quadrupole_coupling_size_MHz": 6.69, "highest_NQR_line_MHz": 1.9}, "Al4": {"Vzz_1e21_V_per_m2": -1.21, "asymmetry": 0.79, "Vzz_axis": "at 37° to its shortest bond (to Al)", "isotope": "27Al", "quadrupole_coupling_size_MHz": 4.27, "highest_NQR_line_MHz": 1.17}}}, "ground_state": {"method": "r²SCAN", "program": "dft", "energy_above_hull_meV_per_atom": 54, "magnetic_order": "none"}, "notes_on_the_results": {"notes": ["In 10²¹ V/m², Vzz comes out as +0.47 (asymmetry 0.17) at Rh. That isn't given as a value, since it changes much with the k-points.", "By Löwdin's projections, Al1's p orbital along the axis of Vzz holds 0.80 electrons, and the two across it 0.73 each on average; Al3's p orbital along the axis of Vzz holds 0.68 electrons, and the two across it 0.75 each on average; Al4's p orbital along the axis of Vzz holds 0.74 electrons, and the two across it 0.66 each on average. These counts move charge from anions to cations, so they compare only between sites with like neighbours, and to about 0.03 electron. In our tests an imbalance of under 0.2 electron followed the gradient poorly.", "At Ca, a coarser mesh of k-points may change the gradient by up to a quarter, or by 0.04 × 10²¹ V/m² where it is small."]}, "run_times": {"this_property": ["r²SCAN single point with electric field gradients, 2 runs (13 atoms): 8 s (450 k-points) and 10 s (900 k-points) on 16 vCPUs (AMD EPYC).", "r²SCAN single point (13 atoms, 450 k-points): 10 s on 16 vCPUs (AMD EPYC).", "Together these used 7.5 vCPU-minutes."]}}